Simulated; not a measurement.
{"formula": "Ba6Mn5O16", "space_group": "Cmce", "property": "electric field gradients and quadrupole couplings", "method": {"name": "r²SCAN+U (U = 1.7 eV on Mn)", "program": "dft", "known_error": "In our tests on 74 crystals, none a known magnet or with a U, 83 quadrupole couplings lay typically 10% from the measured ones, but small ones can be far off, and in four salts with nearly degenerate d orbitals Fe's Mössbauer splittings were mostly 1.6 to 3 times too large."}, "notes": ["The gradients are for atoms at rest. Vzz is the tensor's principal value of largest size. A coupling is the size of eQVzz/h, for the isotope's tabulated quadrupole moment Q (Stone, IAEA, INDC(NDS)-0833, 2021). A site's number counts its element's sites in the structure's order.", "The gradients are those of the magnetic state, whose order, uneven filling of the orbitals or slight distortion can give a site a gradient or an asymmetry that the structure's symmetry forbids. Where it makes a site's atoms differ, the largest is given. An NQR line leaves out the hyperfine field of that order, which would split it.", "The remaining notes are on the crystal's structure and ground state.", "In our tests on oxides, the gap in r²SCAN with a U missed measured ones by 0.5 eV on average, and was about as often too wide as too narrow.", "r²SCAN+U can choose the wrong magnetic order, or give one to a crystal that really has none."], "caution": "The crystal's structure or ground state is in some doubt; see the notes after the results.", "structure": {"cell": {"a": 5.716, "b": 13.167, "c": 20.071}, "sites": [["Ba", "8f", 0, 0.0838, 0.322], ["Ba", "8f", 0, 0.1239, 0.8363], ["Ba", "8f", 0, 0.1452, 0.5222], ["Mn", "4a", 0, 0, 0], ["Mn", "8f", 0, 0.121, 0.0928], ["Mn", "8f", 0, 0.2543, 0.6885], ["O", "8e", 0.25, 0.2399, 0.25], ["O", "8f", 0, 0.0891, 0.1841], ["O", "8f", 0, 0.1169, 0.684], ["O", "8f", 0, 0.1451, 0.9984], ["O", "16g", 0.2164, 0.2241, 0.1151], ["O", "16g", 0.2232, 0.0183, 0.069]], "relaxed_in": "r²SCAN+U (U = 1.7 eV on Mn)", "starting_structure": "a measured one from the Crystallography Open Database"}, "values": {"sites": {"Ba1": {"Vzz_1e21_V_per_m2": 5.3, "asymmetry": 0.71, "isotope": "137Ba", "quadrupole_coupling_size_MHz": 30.3, "highest_NQR_line_MHz": 16.4}, "Ba2": {"Vzz_1e21_V_per_m2": 9.02, "asymmetry": 0.12, "isotope": "137Ba", "quadrupole_coupling_size_MHz": 51.4, "highest_NQR_line_MHz": 25.8}, "Ba3": {"Vzz_1e21_V_per_m2": 10.3, "asymmetry": 0.25, "isotope": "137Ba", "quadrupole_coupling_size_MHz": 58.8, "highest_NQR_line_MHz": 29.7}, "Mn1": {"Vzz_1e21_V_per_m2": -1.94, "asymmetry": 0.51, "Vzz_axis": "at 47° to its shortest bond (to O)", "isotope": "55Mn", "quadrupole_coupling_size_MHz": 15.5, "highest_NQR_line_MHz": 4.44}, "Mn2": {"Vzz_1e21_V_per_m2": -1.89, "asymmetry": 0.61, "Vzz_axis": "at 40° to its shortest bond (to O)", "isotope": "55Mn", "quadrupole_coupling_size_MHz": 15.1, "highest_NQR_line_MHz": 4.25}, "Mn3": {"Vzz_1e21_V_per_m2": -1.9, "asymmetry": 0.31, "Vzz_axis": "towards a neighbouring O", "isotope": "55Mn", "quadrupole_coupling_size_MHz": 15.2, "highest_NQR_line_MHz": 4.47}, "O1": {"Vzz_1e21_V_per_m2": 10.0, "asymmetry": 0.19, "isotope": "17O", "quadrupole_coupling_size_MHz": 6.21, "highest_NQR_line_MHz": 1.85}, "O2": {"Vzz_1e21_V_per_m2": -6.26, "asymmetry": 0.62, "isotope": "17O", "quadrupole_coupling_size_MHz": 3.87, "highest_NQR_line_MHz": 1.09}, "O3": {"Vzz_1e21_V_per_m2": 7.8, "asymmetry": 0.07, "isotope": "17O", "quadrupole_coupling_size_MHz": 4.83, "highest_NQR_line_MHz": 1.45}, "O4": {"Vzz_1e21_V_per_m2": -6.82, "asymmetry": 0.11, "isotope": "17O", "quadrupole_coupling_size_MHz": 4.22, "highest_NQR_line_MHz": 1.26}, "O5": {"Vzz_1e21_V_per_m2": -7.79, "asymmetry": 0.14, "isotope": "17O", "quadrupole_coupling_size_MHz": 4.82, "highest_NQR_line_MHz": 1.44}, "O6": {"Vzz_1e21_V_per_m2": -6.69, "asymmetry": 0.03, "isotope": "17O", "quadrupole_coupling_size_MHz": 4.14, "highest_NQR_line_MHz": 1.24}}}, "ground_state": {"method": "r²SCAN+U", "program": "dft", "energy_above_hull_meV_per_atom": 0, "magnetic_order": "antiferromagnetic"}, "notes_on_the_results": {"notes": ["By Löwdin's projections, Mn1's d orbitals hold 5.05 electrons, and dxy + dx²−y² − (dxz + dyz)/2 − dz² is −0.01, with z along the axis of Vzz; Mn2's d orbitals hold 5.05 electrons, and dxy + dx²−y² − (dxz + dyz)/2 − dz² is −0.01, with z along the axis of Vzz; Mn3's d orbitals hold 5.03 electrons, and dxy + dx²−y² − (dxz + dyz)/2 − dz² is −0.07, with z along the axis of Vzz. These counts move charge from anions to cations, so they compare only between sites with like neighbours, and to about 0.03 electron. A positive imbalance makes Vzz more positive, but uneven p orbitals, which aren't counted, often outweigh it.", "The remaining notes are on the crystal's structure and ground state.", "In rougher runs, whose k-points may differ, another magnetic order has nearly the lowest one's energy, and a gap in r²SCAN+U that is about 0.3 eV narrower."]}, "run_times": {"this_property": ["r²SCAN+U single point with electric field gradients (108 atoms, 36 k-points, spin-polarised): 4.6 min on 32 vCPUs (AMD EPYC).", "r²SCAN+U single point (108 atoms, 36 k-points, spin-polarised): 6.1 min on 32 vCPUs (AMD EPYC).", "Together these used 5.7 vCPU-hours."]}}